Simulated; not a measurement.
{"reaction": "GaH2(iPr) → GaH2 + iPr", "what": "Loss of iPr from dihydrido(isopropyl)gallium as a radical, in the gas", "ligands": {"iPr": "isopropyl"}, "about": "Each species is calculated as one uncharged molecule in vacuum, in its lowest form found, whatever its form in a real solid, liquid or vapour. Molecules are chosen to fill series, and some have never been made.", "series": ["Loss of iPr from MH2(iPr) as a radical, in the gas", "Loss of X from GaH2X as a radical, in the gas", "Loss of iPr from Ga(iPr)Z2 as a radical, in the gas"], "method": {"program": "The DFT code, in Gaussian basis sets, with all electrons and scalar relativity (X2C).", "structures": "Shapes, conformers and spins were searched with the learned potential OrbMol-v2. The lowest few of each spin were then relaxed in PBE0-D3(BJ), which also gave the harmonic vibrations. That used x2c-TZVPPall on C and H, and the energies' basis on other atoms.", "energies": "Single points on those structures, each with a search for lower electronic states, in x2c-TZVPPall (quadruple zeta from K on) with added diffuse functions, and with no counterpoise correction. Open shells are unrestricted, and so is a singlet where that lowers it. Each species has the spin that is lowest in ωB97M-V, which is the main method. ωB97M(2) is a double hybrid.", "CCSD(T)": "On restricted Hartree–Fock orbitals, in x2c-TZVPPall, plus MP2's change on going to x2c-QZVPPall with added diffuse functions. Hf to Hg instead have cc-pwCVTZ-PP and cc-pwCVQZ-PP, with core potentials. The valence is correlated, with any shells just under it, and the rest is frozen. It isn't extrapolated to a complete basis.", "thermal_terms": "An ideal gas at 1 bar, of rigid rotors with PBE0-D3(BJ)'s unscaled harmonic vibrations. The entropy of modes under about 100 cm⁻¹ is damped by Grimme's formula. Only one conformer counts, so entropies and free energies of floppy molecules are rough. All the methods share these terms, and the spin–orbit shift.", "charges_and_bond_orders": "Intrinsic charges and spin populations come from the DFT code's own form of intrinsic atomic orbitals, and bond orders are Wiberg–Mayer indices in similar orbitals.", "spin_orbit_coupling": "Only degenerate radicals' first-order lowering is counted, from their PBE0 orbitals, or for a free atom from the DFT code's built-in PBE atom."}, "check_against_measurements": "This reaction counts as unchecked, as the check had too few cases like it. On 36 measured main-group bond enthalpies (nearly all to H, halogens or alkyls, and none of them to Ga or In), ωB97M-V is off by a mean of 10 kJ/mol (3.1%), and passes the marks that were set beforehand.", "check_of_the_search": "Of 139 random reactions that were searched again, with 2.5 times the effort and other random starts, 0 of 263 species and 2 of 32 saddles came out over 4 kJ/mol lower. The largest fall in a barrier was 41 kJ/mol (13%). The reaction enthalpies moved by a mean of 0.1 kJ/mol (0.04%). That leaves out 1 whose repeat hadn't ended.", "products_less_reactants": {"enthalpy_at_298_K_kJ_per_mol": {"ωB97M-V": 275.0, "PBE0-D3(BJ)": 262.6, "r²SCAN-D4": 248.7, "ωB97M(2)": 283.6, "CCSD(T)": 284.8}, "agreement": "The 5 values agree on its sign. They span 36 kJ/mol, or 13% of ωB97M-V's.", "its_parts_kJ_per_mol": {"ωB97M-V electronic energy": 289.7, "spin–orbit shift": 0.0, "PBE0-D3(BJ) zero-point energy": -19.7, "heating to 298 K": 5.0}, "PBE0-D3(BJ)_entropy_at_298_K_J_per_mol_K": 168, "ωB97M-V_Gibbs_energy_at_1_bar_kJ_per_mol": {"298 K": 225, "500 K": 191, "700 K": 157}, "D3(BJ)_dispersion's_part_of_PBE0's_value_kJ_per_mol": 7.7}, "the_broken_bond_in_PBE0-D3(BJ)": {"ligand": "iPr", "distances_Å": {"Ga–C": 1.974}, "bond_order": 0.87, "relaxed_force_constant_N_per_m": 217, "ligand's_intrinsic_charge_e": -0.26, "ligand's_Bader_charge_e": -0.39, "electronic_energy_to_part_the_unrelaxed_fragments_kJ_per_mol": 315, "their_relaxation_afterwards_kJ_per_mol": {"the rest": -1, "the ligand": -37}}, "ceilings_on_the_rate": {"method": "A rough ceiling, as no path was searched: the equilibrium constant, times the rate at which the two products would rejoin if every collision of hard spheres 5 Å across did so, and at most kT/h. A barrier to rejoining, a change of spin or the need to line up makes the real rate lower, perhaps by powers of ten. It's the forward rate alone, in the high-pressure limit, so a small molecule at a reactor's pressure can be far slower, and a surface far faster. The rates aren't checked against measurements, and an error of 10 kJ/mol changes one 8-fold at 300 °C. The methods share their entropies, whose error can be tenfold too, and isn't in the spread.", "200 °C": {"log10_of_the_rate_per_s": {"ωB97M-V": -11.7, "PBE0-D3(BJ)": -10.3, "r²SCAN-D4": -8.8, "ωB97M(2)": -12.6, "CCSD(T)": -12.8}, "spread_across_methods_in_powers_of_ten": 4.0, "in_ωB97M-V": {"set_by": "the products' parting", "ΔH_kJ_per_mol": 275, "log10_of_the_prefactor_of_exp(−ΔH/RT)_per_s": 18.6}}, "300 °C": {"log10_of_the_rate_per_s": {"ωB97M-V": -6.4, "PBE0-D3(BJ)": -5.3, "r²SCAN-D4": -4.0, "ωB97M(2)": -7.2, "CCSD(T)": -7.3}, "spread_across_methods_in_powers_of_ten": 3.3, "in_ωB97M-V": {"set_by": "the products' parting", "ΔH_kJ_per_mol": 274, "log10_of_the_prefactor_of_exp(−ΔH/RT)_per_s": 18.5}}, "400 °C": {"log10_of_the_rate_per_s": {"ωB97M-V": -2.7, "PBE0-D3(BJ)": -1.8, "r²SCAN-D4": -0.7, "ωB97M(2)": -3.4, "CCSD(T)": -3.5}, "spread_across_methods_in_powers_of_ten": 2.8, "in_ωB97M-V": {"set_by": "the products' parting", "ΔH_kJ_per_mol": 273, "log10_of_the_prefactor_of_exp(−ΔH/RT)_per_s": 18.4}}}, "species": [{"species": "GaH2(iPr)", "name": "dihydrido(isopropyl)gallium", "formula": "C3H9Ga", "spin": "singlet", "starts_relaxed": {"by the learned potential": 24, "by DFT, until clearly higher": 2}, "in_PBE0-D3(BJ)": {"bonds_to_the_centre": [{"ligand": "H", "count": 2, "distances_Å": {"Ga–H": 1.562}, "bond_order": 0.94, "relaxed_force_constant_N_per_m": 218, "ligand's_intrinsic_charge_e": -0.16}, {"ligand": "iPr", "count": 1, "distances_Å": {"Ga–C": 1.974}, "bond_order": 0.87, "relaxed_force_constant_N_per_m": 217, "ligand's_intrinsic_charge_e": -0.26}], "angles_degrees": {"C–Ga–H": [120], "H–Ga–H": [119]}, "centre's_charge_e": {"intrinsic": 0.59, "Bader": 1.2}, "dipole_moment_D": 0.77, "highest_filled_level_eV": -7.18, "orbital_gap_eV": 5.72, "zero_point_energy_kJ_per_mol": 277.1, "entropy_at_298_K_J_per_mol_K": 344, "strongest_harmonic_infrared_bands_[cm⁻¹,km/mol]": [[613, 96], [760, 192], [1946, 457], [3020, 94], [3081, 63]], "atoms_Å": "Ga 0.000 0.000 0.000; H -1.403 0.116 0.678; H 0.085 -0.270 -1.537; C 2.857 -0.447 0.442; C 1.644 0.231 1.068; C 1.458 -0.175 2.526; H 2.747 -1.535 0.437; H 3.017 -0.133 -0.591; H 3.770 -0.222 1.004; H 1.810 1.318 1.040; H 0.612 0.334 2.992; H 2.351 0.055 3.117; H 1.283 -1.251 2.622"}}, {"species": "GaH2", "name": "gallium dihydride", "formula": "H2Ga", "spin": "doublet", "⟨S²⟩_in_ωB97M-V": 0.752, "starts_relaxed": {"by the learned potential": 8, "by DFT, until clearly higher": 3}, "in_PBE0-D3(BJ)": {"bonds_to_the_centre": [{"ligand": "H", "count": 2, "distances_Å": {"Ga–H": 1.58}, "bond_order": 0.95, "relaxed_force_constant_N_per_m": 196, "ligand's_intrinsic_charge_e": -0.14}], "angles_degrees": {"H–Ga–H": [121]}, "centre's_charge_e": {"intrinsic": 0.29, "Bader": 0.75}, "centre's_intrinsic_spin_population": 0.84, "dipole_moment_D": 0.19, "highest_filled_level_eV": -5.59, "orbital_gap_eV": 3.2, "zero_point_energy_kJ_per_mol": 26.4, "entropy_at_298_K_J_per_mol_K": 225, "strongest_harmonic_infrared_bands_[cm⁻¹,km/mol]": [[737, 116], [1803, 93], [1872, 370]], "atoms_Å": "Ga 0.000 0.000 0.000; H -1.482 -0.367 0.408; H 0.833 -0.936 -0.963"}}, {"species": "iPr", "name": "isopropyl radical", "formula": "C3H7", "smiles": "C[CH]C", "spin": "doublet", "⟨S²⟩_in_ωB97M-V": 0.754}], "run_times": ["search over shapes, conformers and spins, with the learned potential OrbMol-v2, 3 runs (3 to 13 atoms): 12 to 44 s each on 4 vCPUs (AMD EPYC, Intel Xeon).", "PBE0-D3(BJ) relaxations and vibrations, in the DFT code, 3 runs (3 to 13 atoms): 15 to 163 s each on 4 vCPUs (AMD EPYC).", "single points in four functionals, with PBE0's charges and bond orders, in the DFT code, 3 runs (3 to 13 atoms): 19 to 106 s each on 4 vCPUs (AMD EPYC).", "CCSD(T) in a triple-zeta basis, and MP2 in a quadruple-zeta one, in the DFT code (13 atoms): 33 s on 16 vCPUs (AMD EPYC).", "CCSD(T) in a triple-zeta basis, and MP2 in a quadruple-zeta one, in the DFT code (3 atoms): 11 s on 4 vCPUs (AMD EPYC).", "CCSD(T) in a triple-zeta basis, and MP2 in a quadruple-zeta one, in the DFT code (10 atoms): 24 s on 8 vCPUs (AMD EPYC).", "PBE0-D3(BJ) single points of the two unrelaxed fragments, in the DFT code (3 atoms): 7 s on 4 vCPUs (AMD EPYC)."]}